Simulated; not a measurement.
{"formula": "AgZnGaTe3", "space_group": "Cm", "property": "point defect", "of": {"defect": "F on Te's site", "site": ["Te", "2a", 0.4971, 0, 0.7254]}, "method": {"name": "r²SCAN+rVV10 supercell at one k-point, searched from several starting structures in PBEsol, corrected for its size, and set against HSE06's band edges", "program": "VASP 6.6.1, with our DFT code for the band edges and the permittivity, and pydefect 0.10.1 for the correction", "known_error": "Twenty donors' levels were 0.15 eV from measured ones on average, but the seven deeper than 0.1 eV were 0.4 off and the worst 1.4; formation energies were 0.5 eV off for Schottky and Frenkel pairs, nearly all in halides, and a like calculation of neutral oxygen vacancies was 0.8 eV off."}, "notes": ["F₂ is taken as no richer than at 1000 K and 1 bar, and all else is at 0 K.", "Only the nearest neighbours are listed, so longer bonds may be left out.", "The remaining notes are on the crystal's structure and ground state.", "r²SCAN+rVV10 puts Cu's and Ag's filled d levels too high, so such a compound's gap is typically 0.6 to 1.1 eV too narrow, and can close.", "With spin–orbit coupling a gap in r²SCAN+rVV10 is usually too narrow, so it needn't be nearer the real one than the gap without."], "caution": "Some of these results are doubtful; see the notes after them.", "structure": {"cell": {"a": 14.475, "b": 4.325, "c": 6.264, "beta": 115.54}, "sites": [["Ag", "2a", 0, 0, 0], ["Zn", "2a", 0.3327, 0, 0.3272], ["Ga", "2a", 0.6645, 0, 0.6748], ["Te", "2a", 0.1719, 0, 0.4286], ["Te", "2a", 0.4971, 0, 0.7254], ["Te", "2a", 0.8269, 0, 0.0819]], "relaxed_in": "r²SCAN+rVV10", "starting_structure": "a calculated one, made by putting other elements into a structure from the Materials Project or the Crystallography Open Database and relaxing it with the learned potential PET-OMat"}, "values": {"host_band_gap_eV": 0.98, "stable_charges": [1, -1], "transition_levels": [{"charges": "+1/-1", "above_valence_band_eV": 0.47, "below_conduction_band_eV": 0.51}], "formation_energy_with_fermi_level_at_valence_band_top_eV": {"+1": 1.42, "0": 2.23, "-1": 2.36}, "formation_energy_with_fermi_level_in_mid_gap_eV": 1.87, "growth_for_these_energies": {"favours_the_defect": "most", "chemical_potentials_from_elements_at_0_K_eV": {"F": -3.76, "Te": -0.35}, "in_equilibrium_with": ["the phases into which the crystal would decompose, in its place", "elemental Ag", "solid ZnTe from the Materials Project", "solid AgGaTe₂ from the Materials Project", "solid GaF₃ from the Materials Project", "solid ZnGa₂Te₄ from the Materials Project"]}, "capture_of_a_carrier": {"charge_before": 0, "captures": "hole", "zero_phonon_line_eV": 0.82, "relaxation_energy_eV": 0.68, "mean_phonon_energy_meV": 19, "huang_rhys_factor": 35.2, "classical_barrier_to_nonradiative_capture_eV": 0.01, "emission_peak_if_radiative_eV": null, "emission_width_at_300_K_eV": null}}, "ground_state": {"method": "r²SCAN+rVV10", "program": "our DFT code", "energy_above_hull_meV_per_atom": 17, "magnetic_order": "none"}, "notes_on_the_results": {"notes": ["Charges from +1 to −1 were calculated, in a supercell of 48 atoms whose images lie 10.7 Å apart. There, at one mean-value k-point, away from Γ, VASP relaxed 15 defect structures with PBEsol, and then, with r²SCAN+rVV10, the best at each charge that the defect held. A relaxation stops, often at its first step in the second functional, once it is predicted to gain under 4 meV more in the first or 8 meV in the second, and that gain is counted. One that runs out of steps may have up to 50 meV left. The size correction (after Kumagai and Oba) uses a static permittivity of 10.5 to 11.2 by axis, from our DFT code's perturbation theory with r²SCAN. That functional gives this crystal a direct gap of only 0.53 eV, so the permittivity is a rough one, from a coarse k-mesh that avoids the points of high symmetry. Of three sites it is on the one that is lowest at a charge of +1, by 0.31 and 0.43 eV in PBEsol. Its other charges were started only there, and on another site its levels may differ.", "Aligned by the mean electrostatic potential, HSE06's valence-band top lies 0.27 eV below r²SCAN+rVV10's, and its conduction-band bottom 0.21 eV above r²SCAN+rVV10's, whose gap is 0.49 eV with the supercell's settings. These values leave out spin–orbit coupling, which narrows the ground state's gap by 0.11 eV. Unless it is said below, a deep level stays put while those edges move, so its depth changes by that edge's shift.", "The level (+1/−1) takes more than one electron at once (negative U), and there the charge 0 lies 0.35 eV higher.", "At a charge of +1, it has 1 Ga at 1.89 Å and 1 Zn at 2.28 Å, where Te had 1 Ga at 2.58 Å, 1 Zn at 2.60 Å and 2 Ag at 2.75 Å (of which 2 Ag are now 3.93 Å away), and lies 1.1 Å off the site. At a charge of −1, it has 1 Zn at 1.97 Å and 1 Ga at 2.05 Å, where Te had 1 Ga at 2.58 Å, 1 Zn at 2.60 Å and 2 Ag at 2.75 Å (of which 2 Ag are now 3.27 to 3.65 Å away), and lies 0.9 Å off the site, and one Ga atom has moved 1.7 Å towards the defect's site.", "These energies put the crystal 17 meV per atom above its competing phases of other formulas, which is within the functional's error, so it is taken as level with them, which narrows the chemical potentials' range or fixes them.", "At a charge of 0 the defect can capture a hole from the valence-band top, which frees 0.82 eV. The atoms then move, by 7.9 amu^½ Å in mass-weighted distance, and give 0.68 eV to phonons, so the emission peaks at 0.14 eV. Of that relaxation, 0.02 eV is the correction for the cell's size, mostly for the ions' polarisation beyond it. The motion and its forces are only those within the cell. By the forces that set off that motion, the phonons' mean energy is 19 meV, and so the Huang–Rhys factor is 35. That makes the band 0.27 eV wide at half its height in the cold, and 0.45 eV at 300 K. The two states' parabolas cross 0.01 eV up, which is the classical barrier to capture without light. Any error in HSE06's gap passes into these energies. This capture is at the level (+1/0), 0.82 eV above the valence-band top and 0.16 eV below the conduction-band bottom. That isn't among the levels above, since the state at a charge of 0 misses being stable by 0.35 eV where it comes nearest. In that state, with one unpaired electron and 56% of the atoms' spin on one Ga and one Te, it has 1 Zn at 1.96 Å and 1 Ga at 2.04 Å, where Te had 1 Ga at 2.58 Å, 1 Zn at 2.60 Å and 2 Ag at 2.75 Å (of which 2 Ag are now 3.60 Å away), and lies 0.9 Å off the site. Stiff modes rule the phonons' mean energy, so the Huang–Rhys factor is a lower bound. By these energies so much of what the capture frees goes to phonons that it would hardly give light, so its peak and width are only for information. In our tests in GaN, this method's emission peaks were 0.15 to 0.9 eV too low."]}, "run_times": {"this_property": ["Our DFT code, r²SCAN single point, 2 runs (6 atoms): 7 s (48 k-points) and 25 s (192 k-points) on 4 vCPUs (Intel Xeon).", "Our DFT code, r²SCAN single point with band energies, 3 runs (6 atoms, 135 k-points): from 12 s (bands at 4 k-points) to 43 s (bands at 204 k-points) on 4 vCPUs (Intel Xeon 6975P-C), summing to 71 s.", "Our DFT code, HSE06 single point with band energies (6 atoms, 100 k-points, bands at 3 k-points): 87 s on 16 vCPUs (AMD EPYC).", "Our DFT code, HSE06 single point (6 atoms, 100 k-points): 37 s on 16 vCPUs (AMD EPYC 9R45).", "Our DFT code, r²SCAN DFPT permittivity and Born charges with their ground state (6 atoms, 48 k-points): 2.8 min on 4 vCPUs (AMD EPYC 9R45).", "Our DFT code, r²SCAN DFPT Γ-point phonons with their ground state (6 atoms, 48 k-points): 9.1 min on 4 vCPUs (AMD EPYC 9R45).", "pydefect, finite-size charge corrections, 15 runs: 2 to 3 s each on 4 vCPUs (AMD EPYC), summing to 38 s.", "Its runs, timed or not, include those on the perfect crystal, and any on an element, but not those behind its hull of competing phases."]}}